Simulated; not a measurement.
{"formula": "Bi6WO12", "space_group": "R-3", "property": "point defect", "of": {"defect": "Pb on Bi's site"}, "method": {"name": "HSE06 supercell at one k-point, with the atoms held where r²SCAN+rVV10 left them after a search in PBEsol, and corrected for its size", "program": "VASP 6.6.1, with our DFT code for the band gap and the permittivities, and pydefect 0.10.1 for the correction"}, "notes": ["Charges from +1 to −1 were calculated, in a supercell of 76 atoms whose images lie 10.4 Å apart. There, at one mean-value k-point, away from Γ, VASP relaxed nine defect structures with PBEsol, and then, with r²SCAN+rVV10, the best at each charge that the defect held. A relaxation stops, often at its first step in the second functional, once it is predicted to gain under 4 meV more in the first or 8 meV in the second, and that gain is counted. One that runs out of steps may have up to 50 meV left. The size correction (after Kumagai and Oba) uses a static permittivity of 37 to 82 by axis.", "Spin–orbit coupling is left out, and could move a level in the 6p shell of Pb by half an eV or more, though hardly one in its 6s shell.", "Only the nearest neighbours are listed, so longer bonds may be left out.", "In such a compound of Bi and W, HSE06's gap may be too wide as well as too narrow, and the levels' depths err with it.", "The remaining notes are on the crystal's structure and ground state.", "Without spin–orbit coupling, a wide gap in r²SCAN+rVV10 of an oxide of Bi is typically within about 10% of the measured edge of absorption.", "With spin–orbit coupling a gap in r²SCAN+rVV10 is usually too narrow, so it needn't be nearer the real one than the gap without."], "structure": {"cell": {"a": 10.357, "c": 9.315}, "sites": [["Bi", "18f", 0.0474, 0.2407, 0.6582], ["W", "3a", 0, 0, 0], ["O", "18f", 0.0423, 0.1704, 0.8835], ["O", "18f", 0.0398, 0.2012, 0.3869]], "relaxed_in": "r²SCAN+rVV10", "starting_structure": "a calculated one from the Alexandria database"}, "values": {"host_band_gap_eV": 3.33, "stable_charges": [1, -1], "transition_levels": [{"charges": "+1/-1", "above_valence_band_eV": 1.01, "below_conduction_band_eV": 2.32}]}, "ground_state": {"method": "r²SCAN+rVV10", "program": "our DFT code", "energy_above_hull_meV_per_atom": 16, "magnetic_order": "none"}, "notes_on_the_results": {"notes": ["VASP then ran HSE06 on four of the defect's structures and on the perfect cell, with the atoms held. Those are the states that were stable in r²SCAN or might become so, and the hybrid hasn't tested any other charge. The valence-band top is the perfect cell's highest level, moved by r²SCAN's step from its k-point to the true top, and the gap of 3.3 eV is HSE06's by our DFT code. These values leave out spin–orbit coupling, which narrows the ground state's gap by 0.53 eV.", "As the Fermi level rises through the gap, the defect's charge goes from +1 to −1. (+1/−1) lies 1.01 eV above the valence-band top and 2.32 eV below the conduction-band bottom. It takes more than one electron at once (negative U), and there the charge 0 lies 0.34 eV higher.", "Counting from the valence-band top, the study from r²SCAN+rVV10's energies, in the same gap, has (+1/−1) at 1.01 eV.", "At a charge of −1, it has 6 O at 2.33 to 2.83 Å, where Bi had 6 O at 2.16 to 2.88 Å. At a charge of +1, it has 6 O at 2.17 to 2.43 Å, where Bi had 4 O at 2.16 to 2.56 Å."], "on_the_method": {"known_error": "Only two deep acceptors' levels were checked, which were 0.06 and 0.13 eV deeper than measured."}}, "run_times": {"this_property": ["Our DFT code, r²SCAN single point, 2 runs (19 atoms): 6 s (54 k-points) and 16 s (162 k-points) on 4 vCPUs (Intel Xeon 6975P-C).", "Our DFT code, r²SCAN single point with band energies, 3 runs (19 atoms): from 12 s (54 k-points, bands at 40 k-points) to 15 s (54 k-points, bands at 47 k-points) on 4 vCPUs, summing to 39 s.", "Our DFT code, HSE06 single point with band energies (19 atoms, 54 k-points, bands at 3 k-points): 2.0 min on 16 vCPUs (AMD EPYC).", "Our DFT code, r²SCAN DFPT Γ-point phonons, permittivity and Born charges with their ground state (19 atoms, 4×4×4 k-mesh, further k-points of its own for the field's response): 67 s on 16 vCPUs (AMD EPYC).", "pydefect, finite-size charge corrections, 17 runs: 2 to 5 s each on 4 vCPUs (AMD EPYC), summing to 53 s.", "Its runs, timed or not, include those on the perfect crystal, and the semilocal search for the defect's structures."]}}